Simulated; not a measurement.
{"formula": "Sc6O", "space_group": "Pnma", "property": "orbital make-up of the electronic states", "method": {"name": "r²SCAN, with Löwdin's projections of the states", "program": "our DFT code", "known_error": "In our tests on 61 crystals, our DFT code and VASP agreed within 0.05 eV on a centre and 1 point on a share nine times in ten, but another choice of orbitals often changes a share by 10 to 60% of itself, and typically moves a centre by 0.1 eV, or by 0.3 for an early metal's d and 0.7 for a metal's p."}, "notes": ["Our DFT code projects the states on free atoms' orbitals, made orthogonal by Löwdin's method, and our own script averages over energy, so counts and shares are approximate.", "A shell's centre is the mean energy of the middle 80% of its filled states, over all its element's atoms, and its marks are the means around their 10% and 90% points. Its count includes its share of the bonds, so a formally empty shell has one too.", "What a shell has below the lowest energy that is counted, as in the 2s bands of N, O and F, is left out, so its count can be short.", "Energies are from the Fermi level, and states are counted down to −12 eV. A shell may have gaps between its marks, so its centre is a mean and needn't be a level. Weight in a distant band can pull a mark far out, and the centre too.", "Densities of states are of both spins, and are converged to about 5%, except beside narrow peaks and in dips. Those at the Fermi level are averaged over about 0.1 eV, so beside a steep edge they take in its tail.", "The rest of the states lies in shells that aren't named, such as most elements' outer s, or in no orbital, as between the atoms. Most metals' empty p shells aren't projected on, so their neighbours' counts and shares take in part of that weight.", "The d shell of Sc is wide enough to take in part of the neighbours' states, so its weight in the filled states and at the Fermi level can be too high.", "The remaining notes are on the crystal's structure and ground state.", "r²SCAN can give a metal moments that are too large, or that the real one lacks, and can choose the wrong order."], "values": {"filled_shells": {"Sc 3d": {"electrons_per_atom": 1.8, "centre_eV": -0.99, "lower_mark_eV": -3.7, "upper_mark_eV": -0.2}, "O 2p": {"electrons_per_atom": 5.0, "centre_eV": -6.58, "lower_mark_eV": -6.7, "upper_mark_eV": -5.7}}, "states_at_the_fermi_level_per_eV_per_atom": 0.8, "mean_states_per_eV_per_atom_in_ranges_from_the_fermi_level": {"−1.5 to 0 eV": 0.98, "−0.3 to 0 eV": 0.81, "0 to 0.3 eV": 1.04, "0 to 1.5 eV": 1.23}, "shares_at_the_fermi_level_percent": {"Sc 3d": 91, "O 2p": 1, "the rest": 9}, "states_at_the_fermi_level_per_eV_per_atom_of_its_element": {"Sc 3d": 0.85, "O 2p": 0.033}}, "structure": {"cell": {"a": 10.637, "b": 9.732, "c": 5.658}, "sites": [["Sc", "4c", 0.0092, 0.25, 0.2241], ["Sc", "4c", 0.2615, 0.25, 0.9127], ["Sc", "8d", 0.0023, 0.0905, 0.741], ["Sc", "8d", 0.2391, 0.5865, 0.9261], ["O", "4c", 0.3794, 0.25, 0.5903]], "relaxed_in": "r²SCAN", "starting_structure": "a calculated one from the Alexandria database"}, "ground_state": {"method": "r²SCAN", "program": "our DFT code", "energy_above_hull_meV_per_atom": 32, "magnetic_order": "antiferromagnetic"}, "notes_on_the_results": {"notes": ["Within 1.5 eV of the Fermi level the density of states, per eV and atom and averaged over about 0.1 eV, is highest (1.44) at −0.85 eV. Within 1.5 eV of the Fermi level it is lowest (0.66) at the lower end of that range."]}, "run_times": {"this_property": ["Our DFT code, r²SCAN single point with density of states, with its SCF unconverged (28 atoms, 112 k-points, 588-point k-mesh for the density of states, spin-polarised): 19 min on 16 vCPUs (AMD EPYC).", "Our DFT code, r²SCAN single point with density of states (28 atoms, 112 k-points, 588-point k-mesh for the density of states, spin-polarised): 9.7 min on 32 vCPUs (AMD EPYC).", "Together these used 10 vCPU-hours."]}}